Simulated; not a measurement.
{"formula": "RbLa2CuSe4", "space_group": "Cmcm", "property": "effective masses", "method": {"name": "r²SCAN+rVV10 without spin–orbit coupling or phonons, as the bare bands' conductivity masses, averaged over each edge's carriers at 300 K", "program": "The DFT code and BoltzTraP2 26.3.1", "known_error": "In our tests against HSE06 with spin–orbit coupling, r²SCAN's mean masses were 8% off for the electrons of 12 semiconductors and 13% off for the holes of nine, which were mostly too light."}, "notes": ["A carrier's mass is the harmonic mean over directions.", "The distance to the next band is the least at one k-point, among the states within 0.1 eV of the edge.", "Coordinates of k are in the reciprocal axes of the conventional cell.", "The remaining notes are on the crystal's structure and ground state.", "r²SCAN+rVV10 puts Cu's and Ag's filled d levels too high, so such a compound's gap is typically 0.6 to 1.1 eV too narrow, and can close."], "structure": {"cell": {"a": 4.286, "b": 14.755, "c": 14.682}, "sites": [["Rb", "4c", 0, 0.1062, 0.25], ["La", "8f", 0, 0.3651, 0.0615], ["Cu", "4c", 0, 0.8376, 0.25], ["Se", "4a", 0, 0, 0], ["Se", "4c", 0, 0.4277, 0.25], ["Se", "8f", 0, 0.2631, 0.6163]], "relaxed_in": "r²SCAN+rVV10", "starting_structure": "a calculated one, made by putting other elements into a structure from the Materials Project or the Crystallography Open Database and relaxing it with the learned potential PET-OMat"}, "values": {"electron_mass_mₑ": 0.74, "electron_masses_by_direction_mₑ": {"along a": 0.39, "along b": 0.95, "along c": 2.3}, "electron_density_of_states_mass_mₑ": 0.93, "effective_density_of_conduction_states_at_300_K_per_cm3": 2.2e+19, "conduction_bottom_at": "zone-boundary point k = (0, 1, 0)", "distance_to_the_next_conduction_band_eV": 0.0, "hole_mass_mₑ": 1.7, "hole_masses_by_direction_mₑ": {"along a": 0.78, "along c": 2.9, "along b": 10}, "hole_density_of_states_mass_mₑ": 2.2, "effective_density_of_valence_states_at_300_K_per_cm3": 8e+19, "valence_top_at": "Γ", "distance_to_the_next_valence_band_eV": 0.0}, "ground_state": {"method": "r²SCAN+rVV10", "program": "dft", "energy_above_hull_meV_per_atom": 0, "magnetic_order": "none"}, "run_times": {"this_property": ["r²SCAN+rVV10 single point with band energies, 6 runs (16 atoms, 24 k-points): from 13 s (bands at 19 k-points) to 59 s (bands at 171 k-points) on 16 vCPUs, summing to 3.6 min.", "BoltzTraP2, band interpolation and Boltzmann transport (16 atoms, 7 bands, 441 irreducible k-points): 15 s on 4 vCPUs (AMD EPYC).", "Together these used 59 vCPU-minutes."]}}